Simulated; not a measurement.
{"formula": "Bi2Ge2O7", "space_group": "C2/m", "property": "Seebeck coefficient against doping and temperature", "of": {"carriers": "electrons"}, "method": {"name": "Boltzmann equation at a constant relaxation time, on HSE06's bands with spin–orbit coupling, as our own script fitted them to its levels and r²SCAN's", "program": "The DFT code and BoltzTraP2 26.3.1"}, "notes": ["BoltzTraP2 interpolated the bands from 232 k-points that symmetry leaves distinct, and misses further points near the edges by about 1 meV.", "Each mass is that of one parabolic band with as many electrons and the same conductivity or Seebeck coefficient.", "The values without an axis are for grains of all orientations side by side. In so low a symmetry the axes are the conductivity's principal ones, which are found anew at each doping and temperature.", "While one sign of carrier conducts, the coefficient depends on how the relaxation time changes with energy, and not on its length. The second set of values has scattering in proportion to the density of states, which in doped crystals missed measurements by more, nearly always falling short, and sometimes had the wrong sign.", "The highest power factor is sought among the dopings of 10¹⁷ to 10²¹ per cm³ that give the coefficient the carriers' own sign, and leave the Fermi level within 0.5 eV of the gap.", "Doping only moves the Fermi level in the static crystal's bands, which is crude at 10²¹ per cm³. Phonon drag and polarons are left out, and whether the crystal can be so doped or so heated isn't calculated.", "The remaining notes are on the crystal's structure and ground state.", "With spin–orbit coupling a gap in r²SCAN is usually too narrow, so it needn't be nearer the real one than the gap without."], "caution": "Some of these results are doubtful; see the notes after them.", "structure": {"cell": {"a": 7.324, "b": 9.102, "c": 4.935, "beta": 99.45}, "sites": [["Bi", "4g", 0, 0.2992, 0], ["Ge", "4i", 0.2296, 0, 0.4336], ["O", "2c", 0, 0, 0.5], ["O", "4i", 0.3816, 0, 0.7513], ["O", "8j", 0.2614, 0.1588, 0.2494]], "relaxed_in": "r²SCAN", "starting_structure": "a calculated one, made by putting other elements into a structure from the Materials Project or the Crystallography Open Database and relaxing it with the learned potential PET-OMat"}, "values": {"net_doping_per_cm3": [1e+18, 1e+19, 1e+20, 1e+21], "seebeck_coefficient_microvolt_per_K": {"300 K": [-423, -231, -79, null], "600 K": [-514, -318, -141, -40], "900 K": [-570, -372, -186, -62]}, "seebeck_coefficient_with_scattering_by_density_of_states_microvolt_per_K": {"300 K": [-371, -184, -49, null], "600 K": [-461, -266, -96, -1], "900 K": [-512, -316, -132, -4]}, "seebeck_coefficient_by_axis_microvolt_per_K": {"best conducting": {"300 K": [-422, -230, -78, null], "600 K": [-513, -316, -138, -36], "900 K": [-566, -369, -183, -55]}, "second": {"300 K": [-424, -232, -80, null], "600 K": [-516, -320, -143, -44], "900 K": [-573, -376, -190, -66]}, "third": {"300 K": [-423, -231, -80, null], "600 K": [-515, -319, -141, -42], "900 K": [-570, -374, -187, -66]}}, "conductivity_over_relaxation_time_1e18_per_ohm_m_s": {"300 K": [0.049, 0.49, 4.6, null], "600 K": [0.047, 0.46, 4.4, 31], "900 K": [0.044, 0.43, 4.2, 30]}, "conductivity_over_relaxation_time_by_axis_1e18_per_ohm_m_s": {"best conducting": {"300 K": [0.064, 0.64, 5.9, null], "600 K": [0.06, 0.6, 5.6, 37], "900 K": [0.056, 0.55, 5.3, 35]}, "second": {"300 K": [0.053, 0.53, 5.0, null], "600 K": [0.051, 0.51, 4.9, 37], "900 K": [0.048, 0.48, 4.6, 35]}, "third": {"300 K": [0.03, 0.3, 2.8, null], "600 K": [0.029, 0.28, 2.7, 19], "900 K": [0.027, 0.27, 2.6, 19]}}, "fermi_level_above_the_conduction_band_bottom_eV": {"300 K": [-0.06, 0.0, 0.12, null], "600 K": [-0.18, -0.06, 0.1, 0.49], "900 K": [-0.32, -0.14, 0.07, 0.47]}, "conductivity_mass_in_electron_masses": {"300 K": [0.57, 0.58, 0.61, null], "600 K": [0.61, 0.61, 0.64, 0.91], "900 K": [0.65, 0.65, 0.68, 0.95]}, "seebeck_mass_in_electron_masses": {"300 K": [0.58, 0.58, 0.59, null], "600 K": [0.59, 0.59, 0.6, 0.68], "900 K": [0.6, 0.6, 0.61, 0.7]}, "highest_power_factor_over_relaxation_time_1e10_W_per_m_K2_s": {"300 K": 3.2, "600 K": 8.7, "900 K": 15}, "doping_at_that_power_factor_per_cm3": {"300 K": 4e+19, "600 K": 1e+20, "900 K": 2e+20}, "seebeck_coefficient_at_that_power_factor_microvolt_per_K": {"300 K": -133, "600 K": -138, "900 K": -141}, "gap_of_these_bands_eV": 2.76}, "ground_state": {"method": "r²SCAN", "program": "dft", "energy_above_hull_meV_per_atom": 48, "magnetic_order": "none"}, "notes_on_the_results": {"notes": ["The bands are r²SCAN's, corrected by a fit to HSE06's own levels at 48 k-points. Near the edges the fit misses a point that is left out of it by about 1 meV, on average.", "The bands have a gap of 2.76 eV, against a gap of 2.06 eV in r²SCAN with spin–orbit coupling.", "Within 0.3 eV of their bottom, the conduction bands have minima at the zone-boundary point k = (0, 0, 0.5) (one valley). Here k is in the reciprocal axes of the conventional cell. Valleys with a barrier of under 15 meV between them count as one.", "A null Seebeck coefficient at one doping is where the Fermi level would lie over 0.5 eV beyond the gap, which wasn't calculated.", "The remaining notes are on the crystal's structure and ground state.", "Learned potentials relaxed some other structures of this formula and put them higher, and DFT didn't calculate them, so one may still be lower.", "Without spin–orbit coupling, a wide gap in r²SCAN of an oxide of Bi is typically within about 10% of the measured edge of absorption."], "on_the_method": {"known_error": "In our only tests with gaps over 1 eV in r²SCAN, on three oxides and TiCoSb, whose gaps reach 2.2 eV, it fell short of all 14 measured coefficients, typically by a third."}}, "run_times": {"this_property": ["r²SCAN+SOC single point with band energies, 4 runs (11 atoms, 60 k-points): from 13 s (bands at 11 k-points) to 42 s (bands at 149 k-points) on 16 vCPUs (AMD EPYC), summing to 89 s.", "Gaussian-process model of a hybrid's correction to the bands, 3 runs: 1 s each on 4 vCPUs (AMD EPYC), summing to 3 s.", "HSE06+SOC single point with band energies, 2 runs (11 atoms, 24 k-points, light settings): 2.0 min (bands at 21 k-points) and 3.2 min (bands at 16 k-points) on 16 vCPUs.", "BoltzTraP2, band interpolation and Boltzmann transport (11 atoms, 4 bands, 232 irreducible k-points): 4 s on 4 vCPUs (AMD EPYC).", "BoltzTraP2, band interpolation and search for valleys (11 atoms, 4 bands, 232 irreducible k-points): 3 s on 4 vCPUs (AMD EPYC).", "Together these used 1.8 vCPU-hours."]}}